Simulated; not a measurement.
{"formula": "AlCr4Se8", "space_group": "F-43m", "property": "relaxed structure and formation energy", "method": {"name": "r²SCAN", "program": "dft", "known_error": "On magnetic metals in our tests, it missed measured formation enthalpies by 0.08 eV per atom and volumes by 2% on average. Its competing phases and elements may have used any of our builds. Put on one zero, their energies agreed within 0.13 meV per atom in nine of ten, but about one magnetic run in fifty ended in another state."}, "notes": ["A learned potential took the relaxation's first steps, and DFT finished it. No distortion of lower symmetry was looked for, except any that an order of spins or orbitals brings, so the crystal may be unstable against one.", "The hull is built from a list of measured and predicted phases of these elements, in the same method. Most of those were relaxed by a learned potential and then loosely by DFT, which in a few left the potential's cell as it was.", "In our tests the cohesive energies of 22 transition metals missed by 0.4 eV per atom on average, and a compound carries its elements' errors in proportion.", "The states at the Fermi level are averaged over about 0.1 eV.", "A label such as Se1 counts that element's sites, in the structure's order.", "The formation energy is relative to fcc Al, antiferromagnetic bcc Cr and trigonal Se.", "Our list of phases has no other structure of this formula, so none was compared.", "Without a U, r²SCAN can turn an insulating sulfide or selenide with moments into a metal, as r²SCAN did GaV₄S₈ in our tests, though most such metals had no gap in HSE06 either.", "r²SCAN can give a metal moments that are too large, or that the real one lacks, and can choose the wrong order."], "values": {"formation_energy_eV_per_atom": -0.836, "energy_above_hull_meV_per_atom": 11, "cohesive_energy_eV_per_atom": 3.74, "band_gap_eV": 0.0, "states_at_fermi_level_per_eV_per_atom": 0.68, "unenhanced_sommerfeld_coefficient_mJ_per_K2_per_mol_of_atoms": 1.6, "density_g_per_cm3": 5.1, "volume_Å3_per_atom": 21.7, "magnetic_order": "ferromagnetic", "kind_of_order_is_decided_in_this_method": true, "net_moment_μB_per_formula_unit": 11.0, "dimensions_of_bonding": 3, "is_polar": false, "nearest_neighbours_Å": {"Al–Se": 2.41, "Cr–Se": 2.47}, "neighbours": {"Al": "4 Se at 2.41 Å [AlSe₄ tetrahedron]", "Cr": "6 Se (3 at 2.47 and 3 at 2.60 Å) [CrSe₆ octahedron, angles 82 to 93°]", "Se1": "1 Al at 2.41 Å and 3 Cr at 2.60 Å", "Se2": "3 Cr at 2.47 Å"}, "shortest_distances_of_other_pairs_Å": {"Cr–Cr": 3.46}, "lowest_mixture_of_other_formulas": [{"formula": "Cr2Se3", "space_group": "R-3", "share_of_atoms": 0.577, "formation_energy_eV_per_atom": -0.834, "structure_is_from": "the Materials Project"}, {"formula": "AlCrSe3", "space_group": "Pnma", "share_of_atoms": 0.385, "formation_energy_eV_per_atom": -0.952, "structure_is_by_analogy": true}, {"formula": "Se", "share_of_atoms": 0.038}], "energy_above_that_mixture_meV_per_atom": 11}, "structure": {"cell": {"a": 10.41}, "sites": [["Al", "4a", 0, 0, 0], ["Cr", "16e", 0.3824, 0.3824, 0.3824], ["Se", "16e", 0.1334, 0.1334, 0.1334], ["Se", "16e", 0.6201, 0.6201, 0.6201]], "relaxed_in": "r²SCAN", "before_relaxation": {"source": "a calculated one, made by putting other elements into a structure from the Materials Project or the Crystallography Open Database and relaxing it with the learned potential PET-OMat", "space_group": "F-43m", "cell": {"a": 10.449}, "sites": [["Al", "4a", 0, 0, 0], ["Cr", "16e", 0.3829, 0.3829, 0.3829], ["Se", "16e", 0.1343, 0.1343, 0.1343], ["Se", "16e", 0.6194, 0.6194, 0.6194]]}}, "notes_on_the_results": {"notes": ["Through its 4 Se, Al shares corners with 12 Cr. Through its 6 Se, Cr shares edges with 6 Cr, and corners with 3 Al.", "The relaxed crystal is itself among the listed phases, one built by analogy with a form of GaV₄Se₈.", "Its Fermi level lies about 0.1 eV below a gap of about 0.7 eV, with 1 hole between them for every 13 atoms."]}, "run_times": {"relaxation_and_ground_state": ["The learned potential PET-OMat, first guess at the structure, which DFT may not use (13 atoms): 8 s on 4 vCPUs (AMD EPYC).", "r²SCAN single point, 13 runs (13 atoms): from 16 s (6×6×6 k-mesh, light settings) to 55 s (7×7×7 k-mesh, spin-polarised) on 4 vCPUs (AMD EPYC), summing to 6.7 min.", "r²SCAN single point, 7 runs (spin-polarised): from 21 s (13 atoms, 6×6×6 k-mesh, light settings) to 77 s (26 atoms, 256 k-points) on 16 vCPUs (AMD EPYC), summing to 3.7 min.", "r²SCAN relaxation, 2 runs (spin-polarised, 6 steps): 20 s (13 atoms, 5×5×5 k-mesh) and 76 s (26 atoms, 64 k-points) on 16 vCPUs (AMD EPYC).", "r²SCAN single point with band energies, 2 runs (13 atoms, 8×8×8 k-mesh, spin-polarised): 18 s (bands at 2 k-points) and 32 s (bands at 47 k-points) on 16 vCPUs (AMD EPYC).", "Together these used 2.1 vCPU-hours."]}}